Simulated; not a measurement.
{"subject": "Diffusion of one Ru adatom on Pt(100)", "series": ["Adatoms on Pt(100), in which the adatom changes", "Ru adatoms on metals' fcc (100) faces, in which the substrate's metal changes"], "substrate": "The cell has Pt₈₀ and one adatom, in 11.10 × 11.10 Å at 90°, and is 23.4 Å high. It was cut from the fcc crystal (a = 3.926 Å in r²SCAN+rVV10), with close-packed rows along x, and its lowest 32 atoms are held. The clean slab was relaxed in each semilocal method, also from one random shake, which found nothing lower by over 0.02 eV. No other reconstruction was tried, whatever the real face does.", "method": {"r²SCAN+rVV10": "Plane-wave PAW in the DFT code, with a cutoff of 570 eV (the middle of a smooth one), 3 × 3 k-points centred on Γ, Gaussian smearing of 0.15 eV extrapolated to zero, and a dipole correction. Spin is collinear, with a free moment. Each site and saddle is converged to 0.03 eV/Å on DFT's own forces, and each saddle's DFT curvature along its path is negative or nearly zero, unless a doubt says otherwise. Forces had an SCF tolerance of 1e-6 eV an atom, which is looser than the default. Each energy had the default, and the program's search for lower electronic states.", "PBEsol": "Converged in the same way at its own lattice constant (-0.2%), with a cutoff of 420 eV. Its points began at r²SCAN+rVV10's, and it had no search of its own for other sites or paths.", "RPBE": "Converged in the same way at its own lattice constant (+1.7%), with a cutoff of 420 eV. Its points began at r²SCAN+rVV10's, and it had no search of its own for other sites or paths.", "search": "The learned potential PET-MAD-S v1.6.0 and then PET-OMat-S v1.0.0, corrected to this case's 23 r²SCAN+rVV10 points, proposed the structures. From 5 unlike places it found 1 site and traced 1 path between sites, and 2 exchanges with one surface atom, of which DFT followed the lowest if it came within about 0.6 eV of the hops. Every energy here is DFT's, but which sites a saddle joins, and the stability of each point in other directions, rest on that corrected potential.", "left_out": "The energies have no zero-point or thermal part, and no spin–orbit coupling. The cell is neutral, and the surface has no defects but those named."}, "known_errors": ["Against 87 measured barriers on flat faces, mostly of metals, r²SCAN+rVV10's median error is 26% (0.08 eV), more often too high than too low, which misses our mark of 20%. Between cases that share an adatom or a substrate and differ by over 0.1 eV, it has the right order in 169 of 186 pairs, with a mean error of 47% of the mean difference. The measurements have errors too, and those of different laboratories sometimes differ severalfold. On the 67 that all three have, the median errors are 25% in r²SCAN+rVV10, 26% in PBEsol and 19% in RPBE.", "Against 26 measured adsorption energies of metal atoms, nearly all on metals, r²SCAN+rVV10's median error is 26% (0.53 eV; always guessing the measured median gives 15%), and it binds too strongly in 21. That misses our mark of 10%.", "A harder search from other starts, begun on another potential, was made for 24 random cases of this sort. It changed none of 31 barriers by over 0.03 eV, and 2 more had a value in only one of the searches. Rearranged structures are only met by chance, and it met one over 0.1 eV below the usual search's lowest in 1 of those cases. In one its lowest site was 1.6 eV (20%) higher.", "In 15 random cases on flat metals, two more layers with a finer k-mesh and more vacuum changed barriers by a mean of 0.01 eV (2% of their mean size) and at most 0.03 eV, and adsorption energies by a mean of 0.04 eV (1% or less of their mean size) and at most 0.14 eV. In 1 case the larger cell gave no barrier. In one more the two cells' lowest sites were unlike structures, 2.8 eV apart.", "In 11 random cases on flat metals, a wider cell changed barriers by a mean of 0.01 eV (3% of their mean size) and at most 0.07 eV, and adsorption energies by a mean of 0.04 eV (1% of their mean size) and at most 0.11 eV. In one more the two cells' lowest sites were unlike structures, 1.1 eV apart."], "meanings": "An adsorption energy is from the clean slab and the free atom, and is negative where the atom binds. A barrier for hopping is the highest saddle on the lowest route that was found from the adatom's lowest site to a copy of it, less that site's energy. A structure counts as rearranged, and not as a site, if an atom of the slab has left its place, or if the adatom lies over 2 Å below where it would touch the slab from above (by covalent radii). In an exchange the adatom takes a surface atom's place, and that atom becomes the adatom. Its barrier also counts from the lowest site.", "energies_eV": {"barrier for exchange with a surface atom": {"r²SCAN+rVV10": 0.398, "PBEsol": 0.302, "RPBE": 0.25}, "adsorption energy": {"r²SCAN+rVV10": -5.858, "PBEsol": -6.36, "RPBE": -4.926}}, "agreement_between_methods": ["The barrier for hopping spans 0.191 eV among these 3 methods, or 15% of their mean size.", "The adsorption energy spans 1.434 eV among these 3 methods, or 25% of their mean size.", "Of the easiest hop and exchange, exchange is lower in r²SCAN+rVV10, PBEsol and RPBE.", "They agree on the sign of each energy that more than one of them gives."], "rates_per_second": {"about": "At 25, 100, 250 and 400 °C, for crossing one copy of that saddle from the site that its barrier counts from, by transition-state theory with no tunnelling or recrossing. Every method takes r²SCAN+rVV10's prefactors, which treat the adatom alone, on a held slab, as a quantum harmonic oscillator. The prefactors haven't been checked against measurements, and an error of 0.1 eV in a barrier changes a rate 49-fold at 25 °C and 5.6-fold at 400 °C.", "hopping, in the easiest direction": {"prefactor": "3.2e12, 3.2e12, 3.2e12, 3.1e12 (from vibrations of 4.2, 4.2 and 5.1 THz at the site, and 5.0 and 5.8 THz across the saddle)", "r²SCAN+rVV10": "5.3e-10, 1.3e-5, 1.2e0, 7.2e2", "PBEsol": "1.5e-10, 4.5e-6, 5.9e-1, 4.1e2", "RPBE": "2.5e-7, 1.7e-3, 4.1e1, 1.1e4", "fastest_over_slowest": "1.7e3, 3.8e2, 69, 27"}, "exchange with a surface atom": {"prefactor": "3.2e12, 3.2e12, 3.2e12, 3.1e12 (assumed to be that for hopping in the easiest direction, so these rates may be tenfold off or more)", "r²SCAN+rVV10": "5.9e5, 1.3e7, 4.6e8, 3.3e9", "PBEsol": "2.5e7, 2.6e8, 3.9e9, 1.7e10", "RPBE": "1.9e8, 1.3e9, 1.2e10, 4.2e10", "fastest_over_slowest": "3.2e2, 1.0e2, 27, 13"}}, "routes_in_r²SCAN+rVV10": {"barrier for hopping, in the easiest direction": "Routes of this height span the whole plane. On the corrected potential one of them has 1 move, of 2.8 Å, and advances by (-2.8, 0.0) Å.", "barrier for exchange with a surface atom": "On the corrected potential the Pt atom that is pushed out ends 3.9 Å from where the adatom was."}, "sites_and_saddles_in_r²SCAN+rVV10": {"lowest site": {"place": "a fourfold hollow", "nearest_neighbours_A": "4 Pt at 2.53", "height_over_the_clean_slab's_outermost_atom_A": 1.55, "most_displaced_atom_of_the_slab": "Pt, by 0.15 Å", "adatom's_Bader_charge_e": 0.53, "adatom's_Hirshfeld_moment_muB": 2.72, "cell's_moment_muB": 5.91, "change_in_the_work_function_eV": -0.46, "atoms_around_the_adatom_A": "Ru 0.00 0.00 0.00; Pt 1.46 -1.46 -1.45; Pt 1.46 1.46 -1.45; Pt -1.46 -1.46 -1.45; Pt -1.46 1.46 -1.45; Pt 0.00 0.00 -3.41"}, "saddle of the hop": {"place": "a bridge", "nearest_neighbours_A": "2 Pt at 2.38", "height_over_the_clean_slab's_outermost_atom_A": 1.83, "most_displaced_atom_of_the_slab": "Pt, by 0.22 Å", "adatom's_Bader_charge_e": 0.53, "adatom's_Hirshfeld_moment_muB": 2.9, "cell's_moment_muB": 5.57, "change_in_the_work_function_eV": -0.67, "adatom's_rough_share_of_the_motion_along_the_path": 0.92, "atoms_around_the_adatom_A": "Ru 0.00 0.00 0.00; Pt 0.00 1.60 -1.76; Pt 0.00 -1.60 -1.76; Pt -2.77 1.40 -1.78; Pt -2.77 -1.40 -1.78; Pt 2.77 -1.40 -1.78; Pt 2.77 1.40 -1.78; Pt 1.36 0.00 -3.68; Pt -1.36 0.00 -3.68"}, "saddle of the exchange": {"energy_over_the_lowest_site_eV": 0.398, "nearest_neighbours_A": "1 Pt at 2.39, 2 Pt at 2.47, 1 Pt at 2.71", "height_over_the_clean_slab's_outermost_atom_A": 1.21, "most_displaced_atom_of_the_slab": "Pt, by 1.14 Å, with its neighbours 1 Ru at 2.39, 2 Pt at 2.53 Å", "adatom's_Bader_charge_e": 0.54, "adatom's_Hirshfeld_moment_muB": 2.35, "cell's_moment_muB": 4.04, "change_in_the_work_function_eV": -0.23, "adatom's_rough_share_of_the_motion_along_the_path": 0.27}, "end of the exchange": {"nearest_neighbours_A": "1 Pt at 2.54, 2 Pt at 2.69, 1 Pt at 2.70, 2 Pt at 2.73, 1 Pt at 2.77, 2 Pt at 2.93", "height_over_the_clean_slab's_outermost_atom_A": 0.05, "most_displaced_atom_of_the_slab": "Pt, by 2.51 Å, with its neighbours 1 Ru at 2.54, 2 Pt at 2.60, 1 Pt at 2.63 Å", "place": "in the place of the atom that it pushed out", "adatom's_Bader_charge_e": 0.61, "adatom's_Hirshfeld_moment_muB": 2.13, "cell's_moment_muB": 5.22, "change_in_the_work_function_eV": -0.25, "atoms_around_the_adatom_A": "Ru 0.00 0.00 0.00; Pt -1.41 -1.41 1.57; Pt 2.69 -0.05 -0.04; Pt -0.05 2.69 -0.04; Pt 1.31 1.31 -1.96; Pt 1.30 -1.43 -1.92; Pt -1.43 1.30 -1.92; Pt -1.43 -1.43 -1.88; Pt 0.01 -2.93 0.01; Pt -2.93 0.01 0.01; Pt 2.72 2.72 -0.05; Pt -0.07 -0.07 -3.91; Pt 2.74 -2.84 -0.04; Pt -2.85 2.74 -0.04; Pt -2.90 -2.90 0.01"}}, "clean_surface": {"work_function_eV": {"r²SCAN+rVV10": 5.83, "PBEsol": 5.8, "RPBE": 5.51}, "top_layer's_d_band_centre_from_the_Fermi_level_eV": {"r²SCAN+rVV10": {"Pt": -2.22}}}, "free_atom": {"moment_muB": {"r²SCAN+rVV10": 4.0, "PBEsol": 4.0, "RPBE": 4.0}}, "run_times": ["r²SCAN+rVV10 relaxation of a bulk metal in the DFT code (1 atoms): 10 s on 8 vCPUs (AMD EPYC).", "r²SCAN+rVV10 relaxation of a clean slab (80 atoms): 942 s on 16 vCPUs (AMD EPYC).", "search for sites and paths on the learned potential PET-MAD-S v1.6.0 (81 atoms): 339 s on 8 vCPUs (AMD EPYC).", "r²SCAN+rVV10 single points that steer the search in the DFT code, 4 runs (81 atoms): 341 to 1,159 s each on 16 vCPUs (AMD EPYC, Intel Xeon).", "search for sites and paths on the learned potential PET-OMat-S v1.0.0, corrected to the DFT points so far, 3 runs (81 atoms): 169 to 325 s each on 8 vCPUs (AMD EPYC).", "r²SCAN+rVV10 points that settle a minimum, and its search for lower states, in the DFT code, 2 runs (81 atoms): 1,225 to 2,578 s each on 16 vCPUs (AMD EPYC, Intel Xeon).", "r²SCAN+rVV10 points that settle a saddle, and its search for lower states, in the DFT code, 2 runs (81 atoms): 1,264 to 1,755 s each on 16 vCPUs (AMD EPYC, Intel Xeon).", "r²SCAN+rVV10 single point of a clean slab, with the search for lower states, in the DFT code (80 atoms): 872 s on 16 vCPUs (AMD EPYC).", "r²SCAN+rVV10 states of a free atom in the DFT code (1 atoms): 60 s on 8 vCPUs (AMD EPYC).", "r²SCAN+rVV10 single points for the adatom's vibrations in the DFT code, 2 runs (81 atoms): 1,618 to 1,651 s each on 16 vCPUs (AMD EPYC, Intel Xeon).", "PBEsol relaxation of a bulk metal in the DFT code (1 atoms): 7 s on 8 vCPUs (AMD EPYC).", "PBEsol relaxation of a clean slab, 2 runs (80 atoms): 21 to 359 s each on 16 vCPUs (AMD EPYC).", "PBEsol single point of a clean slab, with the search for lower states, in the DFT code (80 atoms): 288 s on 16 vCPUs (AMD EPYC).", "PBEsol states of a free atom in the DFT code (1 atoms): 14 s on 8 vCPUs (AMD EPYC).", "PBEsol points that settle a minimum, and its search for lower states, in the DFT code (81 atoms): 523 s on 16 vCPUs (AMD EPYC).", "PBEsol points that settle a saddle, and its search for lower states, in the DFT code, 2 runs (81 atoms): 895 to 1,132 s each on 16 vCPUs (Intel Xeon).", "RPBE relaxation of a bulk metal in the DFT code (1 atoms): 8 s on 8 vCPUs (AMD EPYC).", "RPBE relaxation of a clean slab, 2 runs (80 atoms): 20 to 306 s each on 16 vCPUs (AMD EPYC).", "RPBE single point of a clean slab, with the search for lower states, in the DFT code (80 atoms): 298 s on 16 vCPUs (AMD EPYC).", "RPBE states of a free atom in the DFT code (1 atoms): 16 s on 8 vCPUs (AMD EPYC).", "RPBE points that settle a minimum, and its search for lower states, in the DFT code (81 atoms): 526 s on 16 vCPUs (Intel Xeon).", "RPBE points that settle a saddle, and its search for lower states, in the DFT code, 2 runs (81 atoms): 478 to 824 s each on 16 vCPUs (AMD EPYC, Intel Xeon)."]}